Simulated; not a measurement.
{"formula": "BiSbO4", "space_group": "C2/c", "property": "relaxed structure and ground state", "method": {"name": "PBE+D3", "program": "dft", "in_general": "The crystal is relaxed with density functional theory in a plane-wave PAW code, using PBE+D3, with spin. That is PBE, a GGA functional, with the D3(BJ) correction for dispersion forces. DFT starts from a learned potential's guess (PET-MAD or PET-OMat) where that lies near the starting structure, and from the starting structure too where the guess goes far. A few collinear magnetic orders are tried wherever a moment survives, and the relaxation keeps the starting symmetry unless such an order lowers it. All this is at 0 K, for perfectly ordered crystals, without zero-point energy, spin–orbit coupling or a Hubbard U.", "caveats": ["Spin–orbit coupling, which is left out, may narrow this gap. In our tests on 266 insulators with bismuth, pooled over methods from PBE and r²SCAN to hybrids and G₀W₀, it took 0.45 eV off the gap in the median, and up to 1.7."]}, "structure": {"cell": {"a": 12.059, "b": 4.958, "c": 5.519, "beta": 105.88}, "sites": [["Bi", "4e", 0, 0.2439, 0.25], ["Sb", "4c", 0.25, 0.25, 0], ["O", "8f", 0.0956, 0.093, 0.9629], ["O", "8f", 0.1845, 0.4524, 0.6729]], "relaxed_in": "PBE+D3", "starting_structure": "a measured one from the Crystallography Open Database", "before_relaxation": {"space_group": "C2/c", "cell": {"a": 12.029, "b": 4.878, "c": 5.452, "beta": 105.29}, "sites": [["Bi", "4e", 0, 0.2375, 0.25], ["Sb", "4c", 0.25, 0.25, 0], ["O", "8f", 0.095, 0.091, 0.966], ["O", "8f", 0.188, 0.458, 0.678]]}}, "values": {"volume_Å3_per_atom": 13.22, "density_g_per_cm3": 8.26, "formation_energy_eV_per_atom": -1.418, "band_gap_eV": 2.69, "least_direct_gap_eV": 2.74, "magnetic_order": "none"}, "measured": ["Measured at 293 K: a = 12.029 Å, b = 4.878 Å, c = 5.452 Å and β = 105.29° (Acta Chemica Scandinavica, 1995; COD 1558107). The relaxed volume is 2.9% larger. In the measured cell, the relaxed fractional coordinates put every atom within 0.06 Å of its measured place."], "notes_on_the_results": {"notes": ["Relaxed BiSbO₄: space group C2/c, 12 atoms in the primitive cell, 13.22 Å³ per atom, 8.26 g/cm³", "Neighbours: Bi has 8 O (4 at 2.18 to 2.32 and 4 at 2.81 to 2.94 Å). Sb has 6 O (2 at 1.98 and 4 at 2.03 Å) [SbO₆ octahedron, angles 82 to 98°]. O1 has 1 Sb at 1.98 Å and 2 Bi at 2.18 and 2.32 Å. O2 has 2 Sb at 2.03 Å (132° apart) and 2 Bi at 2.81 and 2.94 Å. The shortest Bi–Sb distance is 3.64 Å, Bi–Bi 3.67 Å and Sb–Sb 3.71 Å.", "Formation energy: −1.418 eV per atom, from rhombohedral Bi (space group R-3m), rhombohedral Sb (space group R-3m) and O₂ molecules.", "Magnetism: no moments survive from a start with parallel spins.", "Band gap (PBE+D3): 2.69 eV, indirect, from Γ to the zone-boundary point k = (1, 0, 0). The least direct gap is 2.74 eV, at a point near k = (0.58, 0, 0.04). Spin–orbit coupling, which is left out, may narrow this gap. In our tests on 266 insulators with bismuth, pooled over methods from PBE and r²SCAN to hybrids and G₀W₀, it took 0.45 eV off the gap in the median, and up to 1.7. Here k is in the reciprocal axes of the conventional cell."]}, "run_times": {"this_calculation": ["PBE+D3 single point, 2 runs (12 atoms): 11 s (60 k-points, spin-polarised) and 14 s (240 k-points) on 4 vCPUs (Intel Xeon).", "PBE+D3 relaxation (12 atoms, 60 k-points, 7 steps): 11 s on 4 vCPUs (Intel Xeon).", "PBE+D3 single point with band energies, 2 runs (12 atoms, 60 k-points): 11 s (bands at 22 k-points) and 27 s (bands at 134 k-points) on 4 vCPUs (Intel Xeon).", "s-dftd3, D3 dispersion energies at several volumes (12 atoms): 1 s on 4 vCPUs (AMD EPYC).", "Together these used 5.0 vCPU-minutes."]}}